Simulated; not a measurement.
{"formula": "Ga4Sb3As", "space_group": "I-42m", "property": "point defect", "of": {"defect": "interstitial H"}, "method": {"name": "DD-RSH-CAM supercell at one k-point, with the atoms held where r²SCAN+rVV10 left them after a search in PBEsol, and corrected for its size", "program": "Our DFT code for the hybrid's energies, with VASP 6.6.1 for the search and the defect's orbitals, our DFT code for the band gap and the permittivities, and pydefect 0.10.1 for the correction", "known_error": "Hydrogen's levels were 0.13 eV from measured ones on average in eight semiconductors. Those checks against measurement, and any on this hybrid's levels in the notes, took its energies from VASP, and weren't repeated with our DFT code's, which are used here."}, "notes": ["Those differ slightly, which adds to the error of any difference between the runs, and can by itself fail a check.", "Only its likeliest places were calculated, so a lower one may have been missed. Only the nearest neighbours are listed, so longer bonds may be left out.", "The remaining notes are on the crystal's structure and ground state.", "Without spin–orbit coupling, a narrow gap in r²SCAN+rVV10 of a compound of Sb, Te, Hg or Tl can be too wide as well as too narrow.", "With spin–orbit coupling a gap in r²SCAN+rVV10 is usually too narrow, so it needn't be nearer the real one than the gap without."], "caution": "Some of these results are doubtful; see the notes after them.", "structure": {"cell": {"a": 5.991, "c": 11.97}, "sites": [["Ga", "8i", 0.2371, 0.2371, 0.3794], ["Sb", "2a", 0, 0, 0], ["Sb", "4d", 0, 0.5, 0.25], ["As", "2b", 0, 0, 0.5]], "relaxed_in": "r²SCAN+rVV10", "starting_structure": "a calculated one from the Open Quantum Materials Database"}, "values": {"host_band_gap_eV": 0.94, "stable_charges": [1, -1], "transition_levels": [{"charges": "+1/-1", "above_valence_band_eV": 0.51, "below_conduction_band_eV": 0.43}]}, "ground_state": {"method": "r²SCAN+rVV10", "program": "our DFT code", "energy_above_hull_meV_per_atom": 15, "magnetic_order": "none"}, "notes_on_the_results": {"notes": ["Charges from +1 to −1 were calculated, in a supercell of 48 atoms whose images lie 11.2 Å apart. There, at one mean-value k-point, away from Γ, VASP relaxed twelve defect structures with PBEsol, and then, with r²SCAN+rVV10, the best at each charge that the defect held. A relaxation stops, often at its first step in the second functional, once it is predicted to gain under 4 meV more in the first or 8 meV in the second, and that gain is counted. One that runs out of steps may have up to 50 meV left. The size correction (after Kumagai and Oba) uses a static permittivity of 14.6, from our DFT code's perturbation theory with r²SCAN. That functional gives this crystal a direct gap of only 0.52 eV, so the permittivity is a rough one, from a coarse k-mesh that avoids the points of high symmetry.", "VASP then ran DD-RSH-CAM on four of the defect's structures and on the perfect cell, with the atoms held. Those are the states that were stable in r²SCAN or might become so, and the hybrid hasn't tested any other charge. The valence-band top is the perfect cell's highest level, moved by r²SCAN's step from its k-point to the true top, and the gap of 0.9 eV is DD-RSH-CAM's by our DFT code. These values leave out spin–orbit coupling, which narrows the ground state's gap by 0.19 eV. DD-RSH-CAM's share of exact exchange falls from 100% at short range to 7% at long range, which is the inverse of the crystal's electronic permittivity, and is half way between at 0.4 Å. Our DFT code then ran each of VASP's DD-RSH-CAM supercells again, with its own PAW files, starting from VASP's spins, and sought no other spin. The hybrid's energies and forces, the potentials for its size corrections and the perfect cell's levels are all our DFT code's. VASP's runs give only the shapes and heights of the defect's orbitals, which decide whether a state counts, and the atoms' shares of the spin.", "As the Fermi level rises through the gap, the defect's charge goes from +1 to −1. (+1/−1) lies 0.51 eV above the valence-band top and 0.43 eV below the conduction-band bottom. It takes more than one electron at once (negative U), and there the charge 0 lies 0.40 eV higher.", "Counting from the valence-band top, the study from r²SCAN+rVV10's energies, in HSE06's gap of 0.9 eV, has (+1/−1) at 0.45 eV. That puts (+1/−1) 0.42 eV below HSE06's conduction-band bottom.", "At a charge of +1, it has 1 As at 1.52 Å. At a charge of −1, it has 1 Ga at 1.62 Å, and one Ga atom has moved 0.8 Å towards it."]}, "run_times": {"this_property": ["Our DFT code, r²SCAN DFPT permittivity and Born charges with their ground state (8 atoms, 200 k-points, further k-points of its own for the field's response): 71 s on 16 vCPUs (AMD EPYC).", "Our DFT code, RPA@r²SCAN dielectric matrix at one q-point with its ground state (8 atoms, 4 k-points, 896 empty bands, 150 eV screening cutoff): 16 s on 16 vCPUs (AMD EPYC).", "Our DFT code, DD-RSH-CAM single point (8 atoms, 75 k-points): 37 s on 16 vCPUs (AMD EPYC).", "Our DFT code, DD-RSH-CAM's screened stand-in single point with band energies (8 atoms, 75 k-points, bands at 1 k-point): 57 s on 16 vCPUs (AMD EPYC).", "Our DFT code, r²SCAN single point, 2 runs (8 atoms): 8 s (75 k-points) and 8 s (200 k-points) on 4 vCPUs (Intel Xeon 6975P-C).", "Our DFT code, r²SCAN single point with band energies, 3 runs (8 atoms): from 7 s (147 k-points, bands at 3 k-points) to 19 s (147 k-points, bands at 70 k-points) on 4 vCPUs, summing to 34 s.", "Our DFT code, HSE06 single point with band energies (8 atoms, 75 k-points, bands at 1 k-point): 43 s on 16 vCPUs (AMD EPYC).", "Our DFT code, r²SCAN DFPT permittivity and Born charges with their ground state (8 atoms, 75 k-points): 12 min on 4 vCPUs (AMD EPYC).", "Our DFT code, r²SCAN DFPT Γ-point phonons with their ground state (8 atoms, 75 k-points): 5.8 min on 16 vCPUs (AMD EPYC).", "pydefect, finite-size charge corrections, 20 runs: 2 to 3 s each on 4 vCPUs, summing to 46 s.", "Our DFT code, DD-RSH-CAM single point of a supercell, 5 runs (1 k-point): from 2.5 min (49 atoms) to 23 min (49 atoms, spin-polarised) on 4 vCPUs (Intel Xeon), summing to 56 min.", "Its runs, timed or not, include those on the perfect crystal, and the semilocal search for the defect's structures."]}}